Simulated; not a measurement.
{"what": "the Si 2p and C 1s XPS lines at a defect", "defect": "Si in place of C (an antisite)", "place": "1.1 Å into the 4H-SiC from interface 1, the Si face, (0001), of 4H-SiC under SiO₂", "stack": "SiO₂ on the polar faces of 4H-SiC", "series": ["XPS lines: Si on the C site of 4H-SiC in a stack of SiO₂ on the polar faces of 4H-SiC, by its depth at interface 1, the Si face, (0001), of 4H-SiC under SiO₂"], "model": "The clean cell has 282 atoms and is 11.1 × 11.1 Å in the plane. It repeats 15 Å of 4H-SiC and 11 Å of amorphous SiO₂, with no vacuum. In the plane the 4H-SiC has r²SCAN's lattice constant (a = 3.078 Å). The film is one small, fully bonded network of about 2.2 g/cm³, which stands in for the glass. Interface 1 has 11 Si–O bonds to the film, with one C adatom on three Si. Interface 2 has eight C–Si and three C–O bonds to the film. The cell is one of 48 networks that were annealed by switching bonds under a model of springs, with eight H atoms on chosen sorts of site. The learned potential PET-MAD relaxed the lowest, and r²SCAN chose among eight for a low energy, a clean gap, a small field in the channel and a usual density. The cell was aged until 47 anneals and pushes with PET-MAD proposed nothing that r²SCAN put 0.01 eV lower. r²SCAN then relaxed its atoms and its period. A real interface has many local structures, and this is only one.", "method": "XPS binding energies by ΔSCF in VASP 6.6.1, with plane waves to 420 eV and PAW potentials, in the screened hybrid HSE06, the meta-GGA r²SCAN and the GGA PBEsol, each self-consistent. A binding energy is the total energy with one core electron taken from one atom, less the ground state's, with the atoms held. The valence electrons relax about the hole. The hole is spherical and has no spin, and the other core electrons are frozen, so there are no multiplets, spin–orbit splittings, satellites or widths. The structures were relaxed beforehand in our DFT code's HSE06. The runs have the one k-point (¼, ¼, ¼). The electron leaves the cell, and the hole's periodic images are removed by this study's own solution of Komsa and Pasquarello's model, with the layers' calculated optical permittivities. That leaves a lone hole at its nearest interface, with the thick layer on each side going on for ever, and with any layer of under 8.5 Å between them as it is. No layer has free carriers. The defect has the lowest form that a search found near its site, from starts that were built by rule or proposed by learned potentials. It's named as it was built, and its bonds show what it became. Only a few of the added and near atoms have a hole. Most near ones were picked for a bond to an added atom or for the largest change of their potential in our DFT code, so they aren't typical. Each charge has the spin that a search for lower electronic states found in our DFT code, and keeps it with the hole. Of the charges that stayed at the defect, those given are up to three that HSE06 has lowest as the Fermi level crosses the gap of 4H-SiC, with the one at its top, and the neutral one of a bare O vacancy. None under −4 was tried, and those over +4 only for some impurities and added protons. The defect's own images are removed by that model too, with static permittivities, and its cell is lined up with the clean stack at the far atoms. The PAW files are C, H, O and Si_GW. VASP's warning from BRMIX comes once, as a charged cell's run starts from neutral atoms' densities, and is harmless there. Where mixing didn't settle, a run went on by direct minimisation, and any error from FEXCP is that first try's.", "known_errors": "Against measurements, this study's HSE06 values (r²SCAN's at metals) were off on average by 0.32 eV (28.4%) in 55 shifts of atoms at interfaces or defects (with the right sign in 50 of the 51 of 0.3 eV or more), 0.33 eV (12.1%) in 16 shifts between layers (with the right sign in 16 of the 16 of 0.3 eV or more) and 0.42 eV (42% of a typical shift of 1 eV) in 38 lines counted from another element's or from a metal's Fermi level. Our marks are 25% with nine right signs in ten for each of the first two groups, and 0.5 eV for the third. By those, the first misses. Without GeO₂'s values, whose miss led us to change Ge's PAW file, the first group was 0.29 eV (26.6%) off, and the first misses. 49 more measured values have no calculated one. A measured peak's assignment to a bonding is itself often inferred, and some were measured on another shell, as Ga's and Ge's 3d. Of the shifts in the first two groups, Si's 36 were 0.20 eV (10.8%) off. As a test of the frozen core, HSE06's shifts between gas molecules were set against all-electron ΔSCF in PySCF: Si 2p was, on average over 5 shifts, 0.26 eV (12%) too large; C 1s was, on average over 6 shifts, 0.09 eV (2%) off, mostly too large. In r²SCAN, a cell of twice the area moved six shifts in three clean stacks by up to 0.04 eV (4% of a shift of 1 eV), and a 4 × 4 mesh of k-points by up to 0.01. A shift between two layers includes this model's interface dipole. Its error can only be judged from the band offsets, which have the functional's own error too. In our DFT code's HSE06 its barrier for holes from 4H-SiC into amorphous SiO₂, at its (0001) face, is 0.64 eV (23%) under the median of 4 laboratories' measurements, which span 1.1 eV. Over this study's defects the size checks average 0.02, 0.03 and 0.07 eV at charges 0, ±1 and ±2 (about 9, 3 and 6% of the initial-state changes), though far-reaching forms have none. At ±3 and ±4, where few have one, the correction for the defect's images averages 0.4 eV (25%). No higher charge has one, so those are the least sure. ", "notes": ["An unpaired electron splits the lines of the atoms that it lies on, and the values are of the mean.", "No value is given where it wasn't run, as r²SCAN's hole had drawn electrons into an empty level. That is so in HSE06 for Si283 in charge +1 and Si169 in charge +1.", "No value is given where the hole pulls an empty level under the filled ones, and draws electrons into it, which sudden photoemission need not do. That is so in r²SCAN and PBEsol for Si283 in charge +1, Si169 in charge +1 and C164 in charge +1.", "No value is given where a run didn't converge or gave no result. That is so in HSE06 for C164 in charge +1."], "conventions": "A shift is positive where the binding energy is higher, and counts from a layer's mean line in the clean stack: Si 2p and C 1s from that of the 4H-SiC. A mean line is that of the layer's regular inner atoms, with their mean initial state and the mean screening of up to three of them. A shift's initial-state part is that of the core's Kohn–Sham level in the ground state, and its final-state part is the rest, which comes from how the hole is screened. Each binding energy is calculated as a difference from the same line in a gas, and put on an absolute scale by the measured Si 2p at 107.3 eV in SiH₄ (as given in Ozaki, arXiv:1607.05544, 2016) and C 1s at 290.91 eV in CH₄ (as given in Huang, J. Chem. Theory Comput., 20, 7990, 2024). A shift uses no measured value. The valence edge of 4H-SiC is its bulk's, at the layer's middle in the clean stack, in each functional's own bands, and a crystal's includes spin–orbit coupling. Its distance from this cell's last filled level is our DFT code's, with r²SCAN's for PBEsol. A measurement from the Fermi level is higher by that level's height over the edge. An IAO charge is an atom's charge in our DFT code's intrinsic atomic orbitals, in HSE06, without the hole. Atoms keep their numbers in the clean stack. A depth counts from the plane that divides two layers, which an interface's own atoms can lie on either side of. Interface 1 is the Si face, (0001), of 4H-SiC under SiO₂. Interface 2 is the C face, (000-1), of 4H-SiC under SiO₂. Added atoms follow the last. A change is an atom's binding energy with the defect, less its own in the clean stack. Places in Å count from the defect's centre, with z across the layers. A size check is what a cell of twice the area, relaxed again, would add to a line's initial-state part, going by the potential at that atom in our DFT code's HSE06. The values don't include it.", "mean_lines_of_the_clean_stack": [{"line": "Si 2p", "layer": "4H-SiC", "inner_atoms": 60, "of_which_a_hole_counts_in_the_mean": 1, "shift_eV": "the zero", "Si 2p binding energy from the valence edge of 4H-SiC, eV": {"HSE06": 99.22, "r²SCAN": 99.57, "PBEsol": 99.78}, "standard_deviation_of_their_initial_state_shifts_in_PBEsol_eV": 0.14, "slope_of_the_layer's_initial_state_shifts_along_z_in_PBEsol_eV_per_nm": -0.16, "part of the line that is screening by the other layers, in the continuum model, eV": 0.04}, {"line": "C 1s", "layer": "4H-SiC", "inner_atoms": 60, "of_which_a_hole_counts_in_the_mean": 1, "shift_eV": "the zero", "C 1s binding energy from the valence edge of 4H-SiC, eV": {"HSE06": 281.51, "r²SCAN": 281.81, "PBEsol": 282.26}, "standard_deviation_of_their_initial_state_shifts_in_PBEsol_eV": 0.1, "slope_of_the_layer's_initial_state_shifts_along_z_in_PBEsol_eV_per_nm": -0.16, "part of the line that is screening by the other layers, in the continuum model, eV": 0.04}, {"line": "Si 2p", "layer": "amorphous SiO₂", "inner_atoms": 13, "of_which_a_hole_counts_in_the_mean": 3, "shift_eV": {"HSE06": 2.51, "r²SCAN": 2.57, "PBEsol": 2.38}, "Si 2p binding energy from the valence edge of 4H-SiC, eV": {"HSE06": 101.73, "r²SCAN": 102.15, "PBEsol": 102.16}, "standard_deviation_of_their_initial_state_shifts_in_PBEsol_eV": 0.21, "slope_of_the_layer's_initial_state_shifts_along_z_in_PBEsol_eV_per_nm": 0.25, "part of the line that is screening by the other layers, in the continuum model, eV": -0.19}], "the_same_atoms_in_the_clean_stack": [{"atom": "Si169", "place": "0.7 Å into the 4H-SiC from interface 1", "bonds_angstrom": {"O253": 1.62, "C164": 1.89, "C162": 1.891, "C157": 1.897}, "iao_charge": 1.29, "Si 2p shift, eV": {"HSE06": 0.64, "r²SCAN": 0.65, "PBEsol": 0.58}, "parts_of_PBEsol's_shift_eV": {"initial_state": 0.25, "final_state": 0.33}}, {"atom": "C164", "place": "1.3 Å into the 4H-SiC from interface 1", "bonds_angstrom": {"Si180": 1.878, "Si149": 1.887, "Si169": 1.89, "Si177": 1.898}, "iao_charge": -1.1, "C 1s shift, eV": {"HSE06": 0.02, "r²SCAN": 0.02, "PBEsol": 0.0}, "parts_of_PBEsol's_shift_eV": {"initial_state": -0.14, "final_state": 0.14}}], "with_the_defect": [{"charge": "+1", "net_spin_moment_mu_B": 1, "hirshfeld_spins_in_dft's_HSE06": {"Si169": 0.16, "Si283": 0.26}, "Fermi levels at which our DFT code's HSE06 has it lowest of the charges that stayed at the defect, in eV over the valence edge of 4H-SiC where that layer comes nearest, in a gap of 3.13 eV": [0.0, 0.15], "place": "1.2 Å into the 4H-SiC from interface 1", "new_bonds_angstrom": {"Si147–Si283": 2.26, "Si167–Si283": 2.19, "Si169–Si283": 2.29, "Si174–Si283": 2.2}, "atoms_with_a_hole": [{"atom": "Si283", "which": "added", "place": "1.2 Å into the 4H-SiC from interface 1", "bonds_angstrom": {"Si167": 2.195, "Si174": 2.198, "Si147": 2.256, "Si169": 2.286}, "iao_charge": -0.15, "size_check_eV": -0.01}, {"atom": "Si169", "which": "bonded to the added Si", "place": "0.6 Å into the 4H-SiC from interface 1", "bonds_angstrom": {"O253": 1.599, "C157": 1.826, "C164": 1.855, "Si283": 2.286}, "iao_charge": 1.18, "size_check_eV": 0.02}, {"atom": "C164", "which": "3.2 Å from the defect's centre", "place": "1.4 Å into the 4H-SiC from interface 1", "bonds_angstrom": {"Si169": 1.855, "Si180": 1.9, "Si149": 1.907, "Si177": 1.918}, "iao_charge": -1.06, "size_check_eV": 0.0}], "near_atoms_angstrom": {"Si283": [0.0, 0.0, 0.0], "Si167": [-1.4, 1.58, 0.6], "Si174": [-0.48, -2.04, 0.67], "Si147": [0.07, 0.07, -2.25], "Si169": [2.11, 0.7, 0.54], "O253": [1.84, 0.62, 2.11], "C156": [-2.13, -2.18, -0.22], "C151": [-2.95, 0.87, -0.24], "C161": [0.96, -2.97, -0.1], "O238": [-1.64, 1.5, 2.21], "C164": [3.09, -0.68, -0.21], "C131": [-1.67, -0.42, -2.75], "C132": [1.37, -1.18, -2.75], "C157": [2.27, 2.38, -0.16], "C154": [-0.83, 3.19, -0.07], "O241": [-0.75, -2.3, 2.24], "C125": [0.49, 1.84, -2.7]}, "PBEsol's initial-state changes of the near atoms' lines, with no hole, eV": {"Si167 2p": 0.21, "Si174 2p": -0.02, "Si147 2p": 0.08, "Si169 2p": 0.54, "O253 1s": 0.77, "C156 1s": 0.49, "C151 1s": 0.75, "C161 1s": 0.44, "O238 1s": 0.58, "C164 1s": 0.83, "C131 1s": 0.49, "C132 1s": 0.42, "C157 1s": 0.57, "C154 1s": 0.37, "O241 1s": 0.35, "C125 1s": 0.41}}, {"charge": "0", "net_spin_moment_mu_B": 0, "Fermi levels at which our DFT code's HSE06 has it lowest of the charges that stayed at the defect, in eV over the valence edge of 4H-SiC where that layer comes nearest, in a gap of 3.13 eV": [0.16, 3.13], "place": "1.1 Å into the 4H-SiC from interface 1", "new_bonds_angstrom": {"Si147–Si283": 2.24, "Si167–Si283": 2.17, "Si169–Si283": 2.17, "Si174–Si283": 2.19}, "atoms_with_a_hole": [{"atom": "Si283", "which": "added", "place": "1.1 Å into the 4H-SiC from interface 1", "bonds_angstrom": {"Si169": 2.169, "Si167": 2.17, "Si174": 2.19, "Si147": 2.244}, "iao_charge": -0.32, "Si 2p shift, eV": {"HSE06": -2.73, "r²SCAN": -2.78, "PBEsol": -2.51}, "parts_of_PBEsol's_shift_eV": {"initial_state": -2.36, "final_state": -0.15}, "size_check_eV": 0.01}, {"atom": "Si169", "which": "bonded to the added Si", "place": "0.6 Å into the 4H-SiC from interface 1", "bonds_angstrom": {"O253": 1.615, "C157": 1.862, "C164": 1.876, "Si283": 2.169}, "iao_charge": 1.09, "Si 2p shift, eV": {"HSE06": -0.1, "r²SCAN": -0.1, "PBEsol": -0.1}, "parts_of_PBEsol's_shift_eV": {"initial_state": -0.28, "final_state": 0.18}, "change_eV": {"HSE06": -0.73, "r²SCAN": -0.75, "PBEsol": -0.68}, "parts_of_PBEsol's_change_eV": {"initial_state": -0.53, "final_state": -0.15}, "size_check_eV": 0.0}, {"atom": "C164", "which": "3.2 Å from the defect's centre", "place": "1.4 Å into the 4H-SiC from interface 1", "bonds_angstrom": {"Si180": 1.853, "Si169": 1.876, "Si149": 1.888, "Si177": 1.904}, "iao_charge": -1.1, "C 1s shift, eV": {"HSE06": -0.07, "r²SCAN": -0.07, "PBEsol": -0.08}, "parts_of_PBEsol's_shift_eV": {"initial_state": -0.19, "final_state": 0.11}, "change_eV": {"HSE06": -0.09, "r²SCAN": -0.09, "PBEsol": -0.08}, "parts_of_PBEsol's_change_eV": {"initial_state": -0.05, "final_state": -0.03}, "size_check_eV": 0.01}], "near_atoms_angstrom": {"Si283": [0.0, 0.0, 0.0], "Si169": [2.01, 0.63, 0.5], "Si167": [-1.48, 1.51, 0.51], "Si174": [-0.53, -2.04, 0.6], "Si147": [0.0, 0.03, -2.24], "O253": [1.99, 0.64, 2.11], "O238": [-1.71, 1.49, 2.14], "C156": [-2.18, -2.22, -0.26], "C161": [0.91, -2.99, -0.15], "C151": [-3.04, 0.85, -0.29], "C164": [3.09, -0.71, -0.25], "C157": [2.23, 2.35, -0.2], "C154": [-0.89, 3.15, -0.12], "O241": [-0.8, -2.33, 2.18], "C132": [1.31, -1.2, -2.78], "C125": [0.43, 1.8, -2.74], "C131": [-1.73, -0.45, -2.8]}, "PBEsol's initial-state changes of the near atoms' lines, with no hole, eV": {"Si169 2p": -0.53, "Si167 2p": -0.5, "Si174 2p": -0.56, "Si147 2p": -0.42, "O253 1s": -0.1, "O238 1s": -0.01, "C156 1s": -0.03, "C161 1s": 0.0, "C151 1s": 0.02, "C164 1s": -0.05, "C157 1s": -0.12, "C154 1s": -0.12, "O241 1s": -0.1, "C132 1s": 0.02, "C125 1s": 0.01, "C131 1s": 0.01}}], "agreement_of_the_functionals_on_the_changes": {"margin": 0.1, "all methods": {"on_each_atom's_sign": {"agree": 1, "disagree": 0, "too_close_to_tell": 1}, "on_each_pair's_order": {"agree": 1, "disagree": 0}}, "r²SCAN against HSE06": {"on_each_atom's_sign": {"agree": 1, "disagree": 0, "too_close_to_tell": 1}, "on_each_pair's_order": {"agree": 1, "disagree": 0}, "mean_difference": -0.01, "mean_absolute_difference_as_percent_of_the_mean_size": 2.4, "mean_absolute_difference_in_changes_between_atoms_as_percent_of_their_mean_size": 3.1}, "PBEsol against HSE06": {"on_each_atom's_sign": {"agree": 1, "disagree": 0, "too_close_to_tell": 1}, "on_each_pair's_order": {"agree": 1, "disagree": 0}, "mean_difference": 0.03, "mean_absolute_difference_as_percent_of_the_mean_size": 7.3, "mean_absolute_difference_in_changes_between_atoms_as_percent_of_their_mean_size": 6.2}}, "median minutes for one hole on 32 CPUs, with each functional starting from the last one's orbitals": {"PBEsol": 2.8, "r²SCAN": 3.8, "HSE06": 17.9}, "run_times": ["single points of the ground state in VASP, in PBEsol, then r²SCAN, then HSE06, 3 runs (282 atoms): 1,246 to 2,576 s each on 32 vCPUs (AMD EPYC, Intel Xeon).", "single points with a core hole in VASP, in PBEsol, then r²SCAN, then HSE06, 11 runs (282 atoms): 1,080 to 8,902 s each on 32 vCPUs (AMD EPYC, Intel Xeon).", "single points with a core hole in VASP, in PBEsol, then r²SCAN, 2 runs (282 atoms): 914 to 1,269 s each on 32 vCPUs (AMD EPYC)."]}